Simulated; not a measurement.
{"formula": "RbNiNpS3", "space_group": "P2_1/m", "property": "band gap", "method": {"name": "HSE06, without phonons or spin–orbit coupling", "program": "dft", "known_error": "In our tests HSE06 left no gap in two magnets that are measured to have one of about 1 eV or more."}, "notes": ["The calculation keeps the crystal's symmetry, so it could miss a gap that needs orbitals or charges to order, or atoms to pair.", "The remaining notes are on the crystal's structure and ground state.", "A partly filled 5f shell has several states in r²SCAN, and a calculation can end in one that is up to 0.1 eV per atom above the lowest, with another gap and another ranking of the magnetic orders.", "The ground state's moments on neptunium are the spins alone, without the orbital moments that spin–orbit coupling brings. The real moments on neptunium, and their order, may be quite different, or they may vanish.", "r²SCAN puts the filled 5f levels of neptunium too high and the empty ones too low, which can close a gap.", "Without a U, r²SCAN+rVV10 can turn an insulating sulfide or selenide with moments into a metal, as r²SCAN did GaV₄S₈ in our tests, though most such metals had no gap in HSE06 either.", "r²SCAN+rVV10 can give a metal moments that are too large, or that the real one lacks, and can choose the wrong order."], "caution": "Some of these results are doubtful; see the notes after them.", "structure": {"cell": {"a": 8.98, "b": 3.977, "c": 9.088, "beta": 108.3}, "sites": [["Rb", "2e", 0.1992, 0.25, 0.241], ["Ni", "2e", 0.0782, 0.25, 0.5909], ["Np", "2e", 0.677, 0.25, 0.1599], ["S", "2e", 0.1228, 0.25, 0.852], ["S", "2e", 0.5389, 0.25, 0.8434], ["S", "2e", 0.8187, 0.25, 0.4635]], "relaxed_in": "r²SCAN+rVV10", "starting_structure": "a calculated one from the Alexandria database"}, "values": {"band_gap_eV": 0.0}, "ground_state": {"method": "r²SCAN+rVV10", "program": "dft", "energy_above_hull_meV_per_atom": 12, "band_gap_eV": 0.0, "band_gap_with_spin_orbit_eV": 0.0, "magnetic_order": "antiferromagnetic", "kind_of_order_is_decided_in_this_method": false}, "notes_on_the_results": {"notes": ["HSE06's state is the lower of two that were found with the d or f orbitals filled differently, by 36 meV per atom.", "The remaining notes are on the crystal's structure and ground state.", "The magnetic order is undecided, since the lowest states are too close to rank with confidence.", "Spin–orbit coupling takes the ground state's density of states at the Fermi level from 0.23 to 0.28 per eV per atom."]}, "run_times": {"this_property": ["HSE06 single point with band energies, 2 runs (24 atoms, 30 k-points, bands at 11 k-points, spin-polarised): 39 to 83 min each on 32 vCPUs.", "PBEsol+U single point, 6 runs (24 atoms, 6 k-points, spin-polarised): 22 s to 4.1 min each on 4 vCPUs, summing to 7.5 min.", "PBEsol+U search for the lowest filling of the orbitals (24 atoms, 6 k-points, spin-polarised, light settings): 6.4 min on 4 vCPUs (AMD EPYC).", "Together these used 66 vCPU-hours."]}}